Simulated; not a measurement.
{"formula": "YCrTeO6", "space_group": "P-31c", "property": "magnetic ordering temperature, exchange couplings and magnons", "method": {"name": "r²SCAN+U (U = 1 eV on Cr) fit to collinear orders' energies, with a classical Monte Carlo", "program": "The DFT code and UppASD 6.0.2", "known_error": "On oxides and fluorides with a U it was mostly too low, and came within a quarter of the measured ordering temperature for 7 of 9 in our first test but only 1 of 11 in a second, where it gave 0.1 to 2 times the measured one, and it was far too high for a ferromagnetic iodide."}, "notes": ["These values belong to the calculated collinear order, which may well not be the real one, and another order would have others.", "The couplings are from the energies of collinear orders, with the relaxed crystal held. 10 runs were made, in cells of up to 36 atoms. The k-meshes have 24 to 48 points.", "The model leaves out anisotropy, which can hold a collinear order against a small gain.", "The Curie–Weiss temperature is much rougher than an ordering temperature, and can have the wrong sign where couplings compete.", "A coupling's neighbours are the number of such pairs that an atom of its first site has, on average.", "With the same couplings, quantum spins S would have mean-field and Curie–Weiss temperatures (S + 1)/S times as large as these classical ones.", "With a U the couplings and magnons may still be too strong. Classical spins order too low, which can hide that in the temperature.", "The values leave out spin–orbit coupling.", "The remaining notes are on the crystal's structure and ground state.", "In our tests on oxides, the gap in r²SCAN with a U missed measured ones by 0.5 eV on average, and was about as often too wide as too narrow.", "r²SCAN+U can choose the wrong magnetic order, or give one to a crystal that really has none."], "caution": "Some of these results are doubtful; see the notes after them.", "values": {"neel_temperature_K": null, "mean_field_temperature_K": null, "curie_weiss_temperature_K": -31, "model_keeps_the_order": false, "magnon_bandwidth_meV": null, "mean_spins_with_what_they_induce_μB": {"Cr": 3.0}, "chief_couplings": [{"pair": "Cr–Cr", "distance_Å": 5.12, "neighbours": 6, "spins": "67% opposed", "J_meV": -1.36}, {"pair": "Cr–Cr", "distance_Å": 5.69, "neighbours": 6, "spins": "33% opposed", "J_meV": 0.04}, {"pair": "Cr–Cr", "distance_Å": 7.66, "neighbours": 6, "spins": "opposed", "J_meV": -0.01}]}, "structure": {"cell": {"a": 5.121, "c": 9.728}, "sites": [["Y", "2b", 0, 0, 0], ["Cr", "2c", "1/3", "2/3", 0.25], ["Te", "2d", "2/3", "1/3", 0.25], ["O", "12i", 0.009, 0.3655, 0.6403]], "relaxed_in": "r²SCAN+U (U = 1 eV on Cr)", "starting_structure": "a calculated one from the Materials Project"}, "measured": ["The measured magnetic order is antiferromagnetic (quoted by Zvereva et al., Materials, 2021).", "A real order can be non-collinear, or repeat over a longer distance than any of the few arrangements that are calculated."], "ground_state": {"method": "r²SCAN+U", "program": "dft", "energy_above_hull_meV_per_atom": 0, "magnetic_order": "antiferromagnetic"}, "notes_on_the_results": {"notes": ["They are fitted to E = −Σ J e·e over pairs of unit vectors, so a positive J favours parallel spins. There are 3 couplings, out to 7.7 Å, which take in those of longer bonds. The fit misses the energies by 0.00 meV per spin, where those energies span 5.6 meV per spin.", "All of one atom's couplings add up to: Cr +2.84 meV. In such a sum each counts as positive where it favours this order. In the model, parallel spins lie 5.4 meV per spin above this order, with the structure held.", "Cooled in UppASD, the model ends in a spiral or canted state, 0.62 meV per spin below this order. That gain is 30.5% of the cooled state's energy. In that state the Cr–Cr pairs at 5.12 Å that are parallel in this order have a mean cosine of −0.50, and the Cr–Cr pairs at 5.12 Å that are opposed in this order have a mean cosine of −0.50.", "In a classical Monte Carlo (UppASD) the cooled state orders at 2.9 K, against 16 K in mean field. Since that state isn't the collinear order that was calculated, neither of its temperatures is given as a value. In two directions or three the order has next to no stiffness against a slow twist, since its couplings are weak there, or cancel. The Monte Carlo's figure then rests on what little holds the order together, and on the shape of the sample that was simulated, so it isn't given as a value. Whether and where the real crystal orders would also depend on quantum fluctuations and on the anisotropy, which is left out.", "The remaining notes are on the crystal's structure and ground state.", "Learned potentials relaxed some other structures of this formula and put them higher, and DFT didn't calculate them, so one may still be lower."]}, "run_times": {"this_property": ["r²SCAN+U single point, 8 runs (36 atoms, spin-polarised): from 16 s (24 k-points) to 38 s (48 k-points) on 16 vCPUs, summing to 3.1 min.", "r²SCAN+U single point, 2 runs (18 atoms, 48 k-points, spin-polarised): 15 to 56 s each on 4 vCPUs.", "UppASD, classical Heisenberg Monte Carlo temperature scan with the model's ground state (4 spins and 36 couplings per cell, supercells of some thousands of spins): 57 s on 16 vCPUs (AMD EPYC).", "Together these used 70 vCPU-minutes."]}}